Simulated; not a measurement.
{"formula": "Sc5Sn3", "space_group": "P6_3/mcm", "property": "relaxed structure and ground state", "method": {"name": "AM05", "program": "VASP 6.6.1", "in_general": "The crystal is relaxed with density functional theory in VASP, a plane-wave PAW code, using AM05, a GGA functional, with spin. DFT starts from a learned potential's guess (PET-MAD or PET-OMat) where that lies near the starting structure, and from the starting structure too where the guess goes far. A few collinear magnetic orders are tried wherever a moment survives, and the relaxation keeps the starting symmetry unless such an order lowers it. All this is at 0 K, for perfectly ordered crystals, without zero-point energy, spin–orbit coupling, a Hubbard U or long-range dispersion forces. VASP gives the energies, forces and stresses, and our own optimiser moves the atoms and the cell, with the stress corrected for the finite cutoff."}, "structure": {"cell": {"a": 8.355, "c": 6.005}, "sites": [["Sc", "4d", "1/3", "2/3", 0], ["Sc", "6g", 0.2364, 0, 0.25], ["Sn", "6g", 0.6046, 0, 0.25]], "relaxed_in": "AM05", "starting_structure": "a measured one from the Crystallography Open Database", "before_relaxation": {"space_group": "P6_3/mcm", "cell": {"a": 8.35, "c": 6.055}, "sites": [["Sc", "4d", "1/3", "2/3", 0], ["Sc", "6g", 0.2376, 0, 0.25], ["Sn", "6g", 0.6049, 0, 0.25]]}}, "values": {"volume_Å3_per_atom": 22.69, "density_g_per_cm3": 5.31, "formation_energy_eV_per_atom": -0.738, "band_gap_eV": 0.0, "magnetic_order": "none"}, "measured": ["Measured at an unlisted temperature: a = 8.350 Å and c = 6.055 Å (Derkach et al., Zeitschrift für Kristallographie - New Crystal Structures 212, 290, 1997; COD 8104090). The relaxed volume is 0.7% smaller. In the measured cell, the relaxed fractional coordinates put every atom within 0.01 Å of its measured place."], "notes_on_the_results": {"notes": ["Relaxed Sc₅Sn₃: space group P6_3/mcm, 16 atoms in the primitive cell, 22.69 Å³ per atom, 5.31 g/cm³", "Neighbours: Sc1 has 6 Sn at 2.97 Å and 8 Sc (2 at 3.00 and 6 at 3.59 Å). Sc2 has 5 Sn (2 at 2.88, 1 at 3.08 and 2 at 3.28 Å) and 10 Sc (2 at 3.42 and 8 at 3.59 Å). Sn has 9 Sc at 2.88 to 3.28 Å and 2 Sn at 3.47 Å.", "Formation energy: −0.738 eV per atom, from hcp Sc (space group P6_3/mmc) and grey Sn (space group Fd-3m).", "Magnetism: no moments. No lower state came from starting with parallel spins.", "Band gap (AM05): none, so it is a metal. The density of states at the Fermi level, averaged over about 0.1 eV, is 0.67 per eV per atom."]}, "run_times": {"this_calculation": ["VASP, AM05 single point, 4 runs (16 atoms): from 64 s (96 k-points, light settings) to 2.8 min (175 k-points) on 32 vCPUs, summing to 7.8 min.", "The learned potential PET-OMat, finite-difference Hessian to precondition DFT's relaxation (16 atoms): 9 s on 4 vCPUs (AMD EPYC).", "VASP, AM05 relaxation (16 atoms, 80 k-points, 3 steps): 6.6 min on 32 vCPUs (AMD EPYC).", "VASP, AM05 single point with band energies (16 atoms, 175 k-points, bands at 64 k-points): 11 min on 32 vCPUs (AMD EPYC).", "Together these used 13 vCPU-hours."]}}